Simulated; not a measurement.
{"formula": "LaRhGeO", "space_group": "P4/nmm", "property": "orbital make-up of the electronic states", "method": {"name": "r²SCAN, with Löwdin's projections of the states", "program": "our DFT code", "known_error": "In our tests on 61 crystals, our DFT code and VASP agreed within 0.05 eV on a centre and 1 point on a share nine times in ten, but another choice of orbitals often changes a share by 10 to 60% of itself, and typically moves a centre by 0.1 eV, or by 0.3 for an early metal's d and 0.7 for a metal's p."}, "notes": ["Our DFT code projects the states on free atoms' orbitals, made orthogonal by Löwdin's method, and our own script averages over energy, so counts and shares are approximate.", "A shell's centre is the mean energy of the middle 80% of its filled states, over all its element's atoms, and its marks are the means around their 10% and 90% points. Its count includes its share of the bonds, so a formally empty shell has one too.", "What a shell has below the lowest energy that is counted, as in the 2s bands of N, O and F, is left out, so its count can be short.", "Energies are from the Fermi level, and states are counted down to −12 eV, or −17 for Ge 4s. A shell may have gaps between its marks, so its centre is a mean and needn't be a level. Weight in a distant band can pull a mark far out, and the centre too.", "Densities of states are of both spins, and are converged to about 5%, except beside narrow peaks and in dips. Those at the Fermi level are averaged over about 0.1 eV, so beside a steep edge they take in its tail.", "The rest of the states lies in shells that aren't named, such as most elements' outer s, or in no orbital, as between the atoms. Most metals' empty p shells aren't projected on, so their neighbours' counts and shares take in part of that weight.", "The d shell of La is wide enough to take in part of the neighbours' states, so its weight in the filled states and at the Fermi level can be too high.", "The f shell of La is empty in the free atom, so its count is mixed in from other states, and its weight in the filled states and at the Fermi level depends much on the projection."], "structure": {"origin_choice": 2, "cell": {"a": 4.123, "c": 8.711}, "sites": [["La", "2c", 0.25, 0.25, 0.3628], ["Rh", "2a", 0.75, 0.25, 0], ["Ge", "2c", 0.25, 0.25, 0.8525], ["O", "2b", 0.75, 0.25, 0.5]], "relaxed_in": "r²SCAN", "starting_structure": "a calculated one, made by putting other elements into a structure from the Materials Project or the Crystallography Open Database and relaxing it with the learned potential PET-OMat"}, "values": {"filled_shells": {"La 5d": {"electrons_per_atom": 1.4, "centre_eV": -3.98, "lower_mark_eV": -5.9, "upper_mark_eV": -1.3}, "La 4f": {"electrons_per_atom": 0.2, "centre_eV": -3.24, "lower_mark_eV": -4.5, "upper_mark_eV": -0.8}, "Rh 4d": {"electrons_per_atom": 8.4, "centre_eV": -2.62, "lower_mark_eV": -4.7, "upper_mark_eV": -1.1}, "Ge 4s": {"electrons_per_atom": 1.5, "centre_eV": -8.66, "lower_mark_eV": -9.7, "upper_mark_eV": -3.8}, "Ge 4p": {"electrons_per_atom": 2.7, "centre_eV": -2.86, "lower_mark_eV": -4.7, "upper_mark_eV": -0.7}, "O 2p": {"electrons_per_atom": 4.7, "centre_eV": -3.98, "lower_mark_eV": -4.7, "upper_mark_eV": -3.0}}, "states_at_the_fermi_level_per_eV_per_atom": 0.26, "mean_states_per_eV_per_atom_in_ranges_from_the_fermi_level": {"−1.5 to 0 eV": 0.47, "−0.3 to 0 eV": 0.31, "0 to 0.3 eV": 0.17, "0 to 1.5 eV": 0.27}, "shares_at_the_fermi_level_percent": {"Ge 4p": 36, "Rh 4d": 34, "La 5d": 11, "Ge 4s": 4, "O 2p": 4, "La 4f": 3, "the rest": 7}, "states_at_the_fermi_level_per_eV_per_atom_of_its_element": {"La 5d": 0.12, "La 4f": 0.032, "Rh 4d": 0.35, "Ge 4s": 0.045, "Ge 4p": 0.37, "O 2p": 0.041}}, "ground_state": {"method": "r²SCAN", "program": "our DFT code", "energy_above_hull_meV_per_atom": 0, "magnetic_order": "none"}, "notes_on_the_results": {"notes": ["Within 1.5 eV of the Fermi level the density of states, per eV and atom and averaged over about 0.1 eV, is highest (0.98) at −1.20 eV. It stays above half of that from −1.93 to −0.93 eV, which reaches beyond those 1.5 eV. Within 1.5 eV of the Fermi level it is lowest (0.11) at +0.40 eV."]}, "run_times": {"this_property": ["Our DFT code, r²SCAN single point with density of states (8 atoms, 324 k-points, 2,048-point k-mesh for the density of states): 14 s on 16 vCPUs (AMD EPYC)."]}}